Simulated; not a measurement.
{"formula": "ZnGa7", "space_group": "Fm-3m", "property": "electric field gradients and quadrupole couplings", "method": {"name": "r²SCAN", "program": "dft", "known_error": "In our tests on 74 crystals, 83 quadrupole couplings of various elements lay typically 10% from the measured ones, and within 25% four times in five, though small ones can be far off."}, "notes": ["The gradients are for atoms at rest. Vzz is the tensor's principal value of largest size. A coupling is the size of eQVzz/h, for the isotope's tabulated quadrupole moment Q (Stone, IAEA, INDC(NDS)-0833, 2021). A site's number counts its element's sites in the structure's order."], "caution": "Some of these results are doubtful; see the notes after them.", "structure": {"cell": {"a": 8.222}, "sites": [["Zn", "4a", 0, 0, 0], ["Ga", "4b", 0.5, 0.5, 0.5], ["Ga", "24d", 0, 0.25, 0.25]], "relaxed_in": "r²SCAN", "starting_structure": "a calculated one from the Alexandria database"}, "values": {"sites": {"Zn": {"Vzz_1e21_V_per_m2": 0.0}, "Ga1": {"Vzz_1e21_V_per_m2": 0.0}, "Ga2": {"Vzz_1e21_V_per_m2": -0.28, "asymmetry": 0.17, "Vzz_axis": "along ⟨110⟩ (towards a neighbouring Zn)", "isotope": "69Ga", "quadrupole_coupling_size_MHz": 1.17, "highest_NQR_line_MHz": 0.589}}}, "ground_state": {"method": "r²SCAN", "program": "dft", "energy_above_hull_meV_per_atom": 135, "magnetic_order": "none"}, "notes_on_the_results": {"notes": ["At Ga2, a coarser mesh of k-points changes the gradient by 23%.", "By Löwdin's projections, Ga2's p orbital along the axis of Vzz holds 0.73 electrons, and the two across it 0.60 each on average. These counts move charge from anions to cations, so they compare only between sites with like neighbours, and to about 0.03 electron. In our tests an imbalance of under 0.2 electron followed the gradient poorly."]}, "run_times": {"this_property": ["r²SCAN single point with electric field gradients, 2 runs (8 atoms): 11 s (11×11×11 k-mesh) and 24 s (14×14×14 k-mesh) on 4 vCPUs (AMD EPYC).", "r²SCAN single point (8 atoms, 9×9×9 k-mesh): 11 s on 4 vCPUs (AMD EPYC).", "Together these used 3.1 vCPU-minutes."]}}